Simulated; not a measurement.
{"formula": "ScBO3", "space_group": "R-3c", "property": "lattice thermal conductivity", "of": {"temperature_K": 300}, "method": {"name": "the phonons' Boltzmann equation with three-phonon, four-phonon and isotope scattering, and wave-like tunnelling between branches, on forces from r²SCAN", "program": "The DFT code, phono3py 4.13 and FourPhonon 1.3, with our own scripts for the force constants", "known_error": "In our test of r²SCAN near 300 K on 44 crystals that are bonded in three dimensions, it lay typically 13% above single crystals' measured values and 50% above polycrystals', and one in ten was off by a factor of 2."}, "notes": ["The crystal is taken as perfectly ordered, and any mixing of its elements on one kind of site, as in a solid solution, would usually lower the conductivity, and greatly if their masses differ widely.", "The conductivity is a mean over directions, for the perfect lattice as it is at 0 K, whether or not that survives to this temperature.", "The force constants were fitted to the forces in 96 randomly displaced supercells, with Born charges found by perturbation theory with r²SCAN.", "The strongest bonds set the cubic forces' share, which says little of a loosely held atom.", "The carriers' medians are weighted by the heat that each mode carries, and that of the free path needn't be the product of the other two. These medians follow whichever modes still carry the heat, so more scattering can raise them.", "Branches are counted from the lowest at each wavevector.", "The phonons' mesh has 1,089 wavevectors, and a listed mode's share of the heat is that of all its equivalent wavevectors together. The modes nearest Γ also stand for the longer waves that the mesh misses, so their shares, and those of the lowest frequencies, depend on the mesh.", "Tunnelling between branches is in the conductivity, and is left out of the shares of the heat and of the medians.", "The grains' walls are taken to scatter every phonon. The values by axis within one grain have the bulk crystal's tunnelling.", "Wavevectors q are in the reciprocal axes of the conventional cell.", "The remaining notes are on the crystal's structure and ground state.", "The gap in r²SCAN is typically 20 to 30% too narrow, by our tests."], "structure": {"cell": {"a": 4.763, "c": 15.302}, "sites": [["Sc", "6b", 0, 0, 0], ["B", "6a", 0, 0, 0.25], ["O", "18e", 0.2893, 0, 0.25]], "relaxed_in": "r²SCAN", "starting_structure": "a measured one from the Crystallography Open Database"}, "values": {"conductivity_W_per_m_K": 18, "conductivity_by_axis_W_per_m_K": {"a": 18, "b": 18, "c": 17}, "isotopically_pure_conductivity_W_per_m_K": 18, "conductivity_in_100_nm_grains_W_per_m_K": 12, "conductivity_by_axis_within_one_100_nm_grain_W_per_m_K": {"a": 13, "b": 13, "c": 11}, "frequency_below_which_heat_is_carried_in_100_nm_grains_cm-1": {"50%": 157, "90%": 296}, "percent_of_heat_by_the_lowest_three_branches_in_100_nm_grains": 58, "lattice_thermal_diffusivity_mm2_per_s": 6.9, "isochoric_heat_capacity_MJ_per_m3_K": 2.6, "heat_carriers": {"median_free_path_nm": 33, "median_speed_km_per_s": 4.3, "median_lifetime_ps": 7.0, "percent_of_heat_capacity_that_carries_half_the_heat": 2.1}, "frequency_below_which_heat_is_carried_cm-1": {"50%": 133, "90%": 264}, "percent_of_heat_by_frequency_cm-1": {"0 to 50": 11, "50 to 100": 24, "100 to 150": 24, "150 to 200": 19, "200 to 250": 10, "250 to 300": 5, "300 to 350": 4, "over 350": 3}, "percent_of_heat_by_branch": {"1": 22, "2": 23, "3": 24, "4": 10, "5": 4, "6": 2, "7 to 30": 15}, "modes_that_carry_the_most_heat": [{"branch": 3, "at": "q = (1/11, 0, 0)", "equivalent_wavevectors": 6, "frequency_cm-1": 74, "speed_km_per_s": 9.9, "lifetime_ps": 19, "percent_of_heat": 4.3}, {"branch": 2, "at": "q = (1/11, 0, 0)", "equivalent_wavevectors": 6, "frequency_cm-1": 40, "speed_km_per_s": 5.6, "lifetime_ps": 45, "percent_of_heat": 3.2}, {"branch": 3, "at": "q = (0, 0, 1/3)", "equivalent_wavevectors": 2, "frequency_cm-1": 56, "speed_km_per_s": 7.7, "lifetime_ps": 59, "percent_of_heat": 2.9}, {"branch": 2, "at": "q = (1/11, 0, 1/3)", "equivalent_wavevectors": 6, "frequency_cm-1": 47, "speed_km_per_s": 4.5, "lifetime_ps": 58, "percent_of_heat": 2.3}, {"branch": 1, "at": "q = (0, 1/11, 1/3)", "equivalent_wavevectors": 6, "frequency_cm-1": 49, "speed_km_per_s": 4.9, "lifetime_ps": 42, "percent_of_heat": 2.0}, {"branch": 3, "at": "q = (0, 1/11, 1/3)", "equivalent_wavevectors": 6, "frequency_cm-1": 86, "speed_km_per_s": 8.0, "lifetime_ps": 14, "percent_of_heat": 1.8}, {"branch": 3, "at": "q = (1/11, 0, 1/3)", "equivalent_wavevectors": 6, "frequency_cm-1": 97, "speed_km_per_s": 9.2, "lifetime_ps": 10, "percent_of_heat": 1.8}, {"branch": 1, "at": "q = (1/11, 0, 0)", "equivalent_wavevectors": 6, "frequency_cm-1": 35, "speed_km_per_s": 4.8, "lifetime_ps": 30, "percent_of_heat": 1.6}], "heat_capacity_weighted_anharmonic_linewidth_percent_of_frequency": 1.1, "cubic_forces_at_classical_thermal_displacements_percent_of_harmonic": 14, "four_phonon_percent_of_heat_carrying_phonons_scattering": 5, "tunnelling_percent_of_conductivity": 2}, "measured": ["Measured: thermal conductivity 23 W/(m K) (along c, 300 K, absolute steady-state longitudinal heat flow)."], "ground_state": {"method": "r²SCAN", "program": "dft", "energy_above_hull_meV_per_atom": 0, "magnetic_order": "none"}, "notes_on_the_results": {"notes": ["The conductivity would be 5% higher without four-phonon scattering, and 1% higher in the relaxation-time approximation.", "Our own correction for the longest sound waves, which phono3py's mesh samples poorly, gives 10% of the conductivity.", "Tunnelling isn't calculated again for the mean values without four-phonon scattering, with one isotope of each element and in grains, but is held at 0.41 W/(m K).", "By the fitted force constants, the lowest optical mode at Γ is 187 cm⁻¹, with 63% of its kinetic energy on O and 36% on Sc; and the lowest mode of the waves that double the cell, at q = (0, 1/2, 1), is 122 cm⁻¹, with 74% of its kinetic energy on Sc and 22% on O.", "A separate calculation of its harmonic spectrum, by frozen waves, found no imaginary mode at its own wavevectors."]}, "run_times": {"this_property": ["Drawing of randomly displaced supercells: 1 s on 4 vCPUs (AMD EPYC).", "r²SCAN single point, 88 runs: from 8 s (30 atoms, 12 k-points) to 24 s (50 atoms, 9 k-points) on 4 vCPUs (AMD EPYC), summing to 22 min.", "r²SCAN single point, 12 runs (50 atoms, 12 k-points): 7 to 17 s each on 16 vCPUs, summing to 1.9 min.", "r²SCAN DFPT permittivity and Born charges with their ground state (10 atoms, 108 k-points, further k-points of its own for the field's response): 12 s on 4 vCPUs (AMD EPYC).", "phono3py and FourPhonon, phonon Boltzmann transport with three-phonon scattering and randomly sampled four-phonon processes, after a fit of force constants to given forces (10 atoms, 1,089 three-phonon q-points): 4.1 min on 16 vCPUs (AMD EPYC).", "Together these used 3.1 vCPU-hours."]}}